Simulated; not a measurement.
{"formula": "CdAsP", "space_group": "I2_12_12_1", "property": "self-trapping of a carrier as a small polaron", "of": {"carrier": "electron"}, "method": {"name": "r²SCAN supercell at one k-point, searched from several distortions in PBEsol, with the carrier's self-interaction avoided by taking its energy from an orbital of the distorted, neutral cell and its forces from a run with a twentieth of it", "program": "VASP 6.6.1, with our DFT code for the permittivities", "known_error": "In 34 cases in oxides and halides, of which only three were free holes, it agreed with measurement on whether a carrier traps itself."}, "notes": ["A starting distortion around a single atom was calculated for Cd and As, and for no other element."], "structure": {"cell": {"a": 4.594, "b": 7.627, "c": 8.175}, "sites": [["Cd", "4a", 0.1351, 0, 0.25], ["As", "4b", 0.25, 0.5579, 0], ["P", "4c", 0, 0.25, 0.6711]], "relaxed_in": "r²SCAN", "starting_structure": "a calculated one from the Materials Project"}, "values": {"trapping_energy_eV": 0.0}, "ground_state": {"method": "r²SCAN", "program": "our DFT code", "energy_above_hull_meV_per_atom": 30, "magnetic_order": "none"}, "notes_on_the_results": {"notes": ["The supercell has 48 atoms, and its images lie 11.2 Å apart. In that cell, at one mean-value k-point, away from Γ, VASP relaxed three starting distortions with PBEsol, in which none bound the electron, and then the likeliest of them with r²SCAN. In r²SCAN, at that k-point, the undistorted cell's lowest empty orbital is 54% on Cd, 26% on As and 20% on P, counting only what lies within spheres about the atoms, which would miss much of it if it is s-like.", "No self-trapped electron was found. From the likeliest starting structure it spread too far to count as localised in both functionals, even when the forces that it exerts on the atoms were artificially increased. So the trapping energy is given as 0. A large polaron, wider than the cell, isn't ruled out.", "The remaining notes are on the crystal's structure and ground state.", "At its size, the gap in r²SCAN is typically 20 to 40% too narrow, by our tests, and can be under half the real one."]}, "run_times": {"this_property": ["Our DFT code, r²SCAN single point (6 atoms, 75 k-points): 4 s on 4 vCPUs (AMD EPYC 9R45).", "Our DFT code, r²SCAN DFPT Γ-point phonons, permittivity and Born charges with their ground state (6 atoms, 160 k-points, 640-point k-mesh for the density and further k-points of its own for the field's response): 50 s on 16 vCPUs (AMD EPYC)."]}}